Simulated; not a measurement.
{"material": "amorphous Al₇₀Mg₃₀ oxide", "family": "amorphous high-κ oxides", "design": {"base": "Al", "second": "Mg", "second_percent": 30, "third": null, "third_percent": 0, "fourth": null, "fourth_percent": 0, "nitrogen": 0}, "nominal_atomic_percent": {"Al": 29.79, "Mg": 12.77, "O": 57.45}, "method": "One cell of this glass, which learned potentials quenched from the melt and DFT then relaxed. One cell's values scatter about the glass's. Springs kept the hot anions from pairing. So fast a quench leaves more disorder than a real glass has, and the composition may really crystallise or unmix. VASP then calculated the cells in r²SCAN+rVV10 at one k-point, without spin. A cell counts as relaxed if no force is over 0.15 eV/Å. A learned potential proposes how the ions follow a strain or a field, and directions in which it slides are pinned. That can leave one cell's modulus a fifth too high. The moduli are Voigt's averages, an upper bound. Neighbours are counted within 1.32 times the cation's usual distance to its three nearest anions, and their means are over the cations. The mean bond length averages each kind of bond's median. The formation energy is from the elements' crystals and molecules, whose runs had their own cutoff and k-meshes, with no correction. The electrons' responses are plain r²SCAN's. The spectrum is of independent electrons on a finer mesh, with the empty bands raised by HSE06's shift. Tauc's line is fitted where α is 30,000 to 200,000 per cm, and no gap is given where it ends well below the cells' lowest transitions. The index is at 633 nm, from ε∞ in a finite field, with that spectrum's dispersion.", "check_against_measurements": {"summary": "Against measurements on dense films and bulk glasses of oxides and oxynitrides, this method's mean error, and its root-mean-square error in a change, were: density 1% low and 5% (45 cases); Young's modulus 18% low and 21% (29 cases); index 1% high and 3% (34 cases); dielectric constant κ 3% low and 37% (76 cases); Tauc gap 13% low and 23% (31 cases, and 1 with no value). Over amorphous materials of all sorts, they were 1% high and 2% for 50 bond lengths, and 1% high and 13% for 53 coordination numbers. No formation energy or thermal conductivity was compared.", "properties": {"density": {"bar": "met", "least_change_taken_as_resolved": "12%"}, "Young's modulus": {"bar": "missed, with an error in a change of 21% (23% among films), against a bar of 11% and 64% for predicting no change", "least_change_taken_as_resolved": "26%"}, "refractive index": {"bar": "missed, with an error in a change of 4.1% among films, against a bar of 3.5% and 19% for predicting no change", "least_change_taken_as_resolved": "7%"}, "dielectric constant κ": {"bar": "missed, with an error in a change of 37% (45% among films), against a bar of 15% and 90% for predicting no change", "least_change_taken_as_resolved": "57%"}, "Tauc gap": {"bar": "missed, with an error in a change of 23%, against a bar of 9% and 39% for predicting no change", "least_change_taken_as_resolved": "26%"}, "mean bond length": {"bar": "missed, with an error in a change of 2.7% among films, against a bar of 2% and 22% for predicting no change", "least_change_taken_as_resolved": "4%"}, "mean coordination number": {"bar": "missed, with an error in a change of 13% (15% among films), against a bar of 10% and 69% for predicting no change", "least_change_taken_as_resolved": "17%"}}}, "atoms_in_the_cell": {"Al": 30, "Mg": 13, "O": 58}, "density_g_per_cm3": 3.032, "youngs_modulus_gpa": 147.841, "mean_coordination": 4.512, "mean_bond_length_angstrom": 1.869, "formation_energy_ev_per_atom": -3.139, "static_dielectric_constant": 8.346, "refractive_index": 1.663, "tauc_gap_ev": 5.159, "bulk_modulus_gpa": 109.64, "shear_modulus_gpa": 57.965, "electronic_dielectric_constant": 2.721, "hse06_gap_between_levels_at_gamma_ev": 5.02, "failures": [], "structure_from_the_learned_potential": {"cubic_cell_side_angstrom": 10.409, "positions_angstrom": {"Al": [[0.945, 9.074, 2.041], [3.365, 3.268, 9.65], [10.162, 7.192, 0.123], [0.741, 1.685, 3.29], [5.886, 3.654, 8.11], [2.095, 5.679, 0.857], [1.283, 0.188, 7.655], [3.312, 1.152, 5.456], [8.36, 0.134, 7.13], [5.239, 8.584, 9.94], [5.012, 6.851, 4.954], [4.066, 5.924, 9.159], [6.058, 0.332, 2.067], [7.375, 4.76, 2.446], [1.879, 3.204, 7.446], [9.275, 7.252, 3.131], [0.656, 2.887, 0.355], [9.378, 5.977, 7.336], [3.227, 1.883, 2.255], [6.289, 7.728, 2.289], [7.833, 2.508, 0.133], [0.048, 4.675, 2.869], [6.817, 7.869, 6.896], [2.886, 0.194, 10.293], [2.062, 6.968, 3.795], [3.789, 3.724, 4.602], [1.337, 7.513, 8.342], [3.423, 8.444, 6.561], [7.304, 4.936, 5.377], [8.328, 8.348, 9.018]], "Mg": [[3.654, 9.162, 2.682], [0.412, 4.491, 5.459], [7.434, 5.493, 9.865], [6.642, 2.255, 5.044], [0.53, 9.362, 5.23], [2.62, 5.745, 6.675], [5.781, 9.654, 4.941], [5.537, 1.228, 9.581], [4.377, 5.194, 2.243], [8.594, 3.318, 7.559], [8.732, 9.873, 3.361], [9.923, 0.14, 10.166], [9.923, 1.8, 5.661]], "O": [[0.006, 3.212, 3.847], [3.572, 1.816, 0.404], [4.631, 2.289, 5.245], [4.398, 0.568, 2.573], [1.405, 1.942, 1.689], [0.753, 4.495, 1.259], [0.813, 5.78, 4.003], [9.536, 2.115, 0.058], [8.428, 7.139, 10.36], [6.164, 5.988, 2.075], [3.882, 9.938, 5.609], [6.896, 0.388, 3.634], [6.717, 1.298, 0.78], [5.699, 5.227, 8.873], [7.887, 8.177, 2.642], [3.131, 7.183, 8.0], [5.797, 9.085, 1.223], [8.921, 5.541, 2.801], [3.108, 4.556, 8.154], [3.057, 7.113, 5.279], [7.159, 2.647, 8.915], [1.628, 2.991, 9.308], [1.307, 6.515, 9.951], [10.151, 0.135, 6.812], [5.136, 8.113, 3.637], [6.766, 6.594, 5.427], [0.709, 6.284, 7.168], [6.511, 8.233, 8.757], [8.976, 5.03, 5.895], [3.647, 3.477, 2.843], [10.334, 8.391, 9.217], [0.174, 3.15, 6.92], [4.596, 2.577, 8.58], [8.857, 4.947, 8.634], [4.369, 7.174, 10.347], [2.291, 1.465, 6.911], [1.39, 0.301, 9.369], [8.48, 7.469, 7.454], [2.414, 9.51, 1.171], [7.116, 3.885, 3.935], [0.18, 7.436, 1.816], [2.354, 1.442, 3.977], [4.621, 5.242, 4.424], [10.191, 0.568, 4.191], [3.502, 4.747, 0.266], [2.813, 6.412, 2.297], [6.592, 3.849, 6.545], [7.594, 4.047, 0.892], [9.982, 10.05, 1.665], [1.829, 8.733, 3.582], [8.112, 1.707, 6.341], [2.388, 4.005, 5.733], [4.352, 10.037, 9.456], [5.101, 7.916, 6.428], [7.206, 9.52, 6.291], [1.753, 8.982, 7.053], [9.668, 8.283, 4.419], [8.399, 10.148, 8.875]]}}, "structure_relaxed_by_dft": {"cubic_cell_side_angstrom": 10.399, "positions_angstrom": {"Al": [[0.946, 9.061, 2.04], [3.37, 3.258, 9.645], [10.148, 7.162, 0.114], [0.735, 1.665, 3.28], [5.872, 3.645, 8.09], [2.1, 5.679, 0.864], [1.278, 0.187, 7.657], [3.308, 1.15, 5.447], [8.348, 0.144, 7.128], [5.228, 8.571, 9.931], [5.011, 6.857, 4.948], [4.062, 5.916, 9.156], [6.057, 0.338, 2.059], [7.373, 4.76, 2.432], [1.88, 3.197, 7.442], [9.258, 7.247, 3.113], [0.66, 2.886, 0.354], [9.369, 5.976, 7.323], [3.227, 1.88, 2.258], [6.279, 7.728, 2.273], [7.822, 2.506, 0.119], [0.05, 4.661, 2.869], [6.812, 7.866, 6.884], [2.883, 0.192, 10.287], [2.058, 6.958, 3.801], [3.795, 3.727, 4.603], [1.34, 7.506, 8.335], [3.423, 8.437, 6.56], [7.29, 4.938, 5.357], [8.316, 8.342, 9.015]], "Mg": [[3.637, 9.169, 2.71], [0.412, 4.49, 5.463], [7.421, 5.492, 9.85], [6.637, 2.252, 5.021], [0.527, 9.349, 5.236], [2.629, 5.739, 6.671], [5.779, 9.657, 4.931], [5.536, 1.211, 9.549], [4.376, 5.188, 2.238], [8.581, 3.33, 7.536], [8.723, 9.864, 3.374], [9.908, 0.144, 10.171], [9.914, 1.803, 5.655]], "O": [[0.001, 3.195, 3.844], [3.576, 1.81, 0.409], [4.628, 2.286, 5.241], [4.401, 0.568, 2.575], [1.408, 1.943, 1.684], [0.754, 4.493, 1.255], [0.822, 5.757, 4.002], [9.526, 2.119, 0.061], [8.411, 7.131, 10.358], [6.159, 5.988, 2.074], [3.881, 9.926, 5.603], [6.894, 0.4, 3.628], [6.702, 1.302, 0.767], [5.691, 5.212, 8.866], [7.868, 8.181, 2.655], [3.133, 7.177, 7.998], [5.802, 9.089, 1.209], [8.919, 5.536, 2.789], [3.108, 4.554, 8.152], [3.052, 7.115, 5.279], [7.153, 2.642, 8.891], [1.633, 2.98, 9.299], [1.313, 6.502, 9.939], [10.137, 0.139, 6.818], [5.13, 8.116, 3.627], [6.77, 6.601, 5.412], [0.712, 6.274, 7.156], [6.5, 8.225, 8.747], [8.961, 5.014, 5.891], [3.661, 3.471, 2.845], [10.315, 8.366, 9.202], [0.171, 3.147, 6.921], [4.586, 2.562, 8.563], [8.84, 4.949, 8.62], [4.366, 7.158, 10.352], [2.282, 1.456, 6.898], [1.382, 0.291, 9.371], [8.47, 7.466, 7.448], [2.419, 9.502, 1.181], [7.112, 3.882, 3.919], [0.174, 7.433, 1.804], [2.352, 1.429, 3.968], [4.623, 5.246, 4.436], [10.184, 0.558, 4.205], [3.499, 4.738, 0.273], [2.814, 6.409, 2.304], [6.579, 3.857, 6.529], [7.574, 4.044, 0.879], [9.98, 10.057, 1.682], [1.823, 8.721, 3.583], [8.099, 1.714, 6.33], [2.391, 3.997, 5.732], [4.337, 10.018, 9.438], [5.097, 7.904, 6.425], [7.196, 9.52, 6.283], [1.751, 8.973, 7.049], [9.675, 8.258, 4.412], [8.385, 10.145, 8.873]]}}, "run_times": ["melt and quench on the learned potential PET-MAD-S 1.6 (with VASP's single points, to correct its pressure), 6 runs (99 to 101 atoms): 5,243 to 6,718 s each on 4 vCPUs (AMD EPYC, Intel Xeon).", "r²SCAN+rVV10 relaxation in VASP, 6 runs (99 to 101 atoms): 217 to 277 s each on 16 vCPUs (AMD EPYC).", "r²SCAN response to a field in VASP, 4 runs (101 atoms): 596 to 1,041 s each on 16 vCPUs (AMD EPYC).", "r²SCAN+rVV10 force constants in VASP, 4 runs (101 atoms): 514 to 866 s each on 16 vCPUs (AMD EPYC).", "r²SCAN+rVV10 elastic constants in VASP, 6 runs (99 to 101 atoms): 547 to 1,217 s each on 16 vCPUs (AMD EPYC, Intel Xeon).", "HSE06 levels in VASP, 4 runs (101 atoms): 83 to 197 s each on 16 vCPUs (AMD EPYC, Intel Xeon).", "r²SCAN optical spectrum in VASP, 4 runs (101 atoms): 398 to 662 s each on 16 vCPUs (AMD EPYC)."]}